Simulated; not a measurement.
{"formula": "ZnFe2O4", "space_group": "Fd-3m", "property": "an insulator's band gap by Slater's half-occupation idea, a semilocal stand-in for GW", "method": {"name": "the DFT-1/2 method, starting from the crystal as relaxed in r²SCAN+U (U = 2.5 eV on Fe)", "program": "VASP 6.6.1; Quantum ESPRESSO 7.5 for the free atoms' tabulated potentials", "run_in": "PBEsol-1/2", "in_general": "Ferreira, Marques and Teles's method (2008) adds to PBEsol the change in an atom's potential on losing half an electron, cut off to give the widest gap. It is self-consistent, without spin–orbit coupling. Against Tran and Blaha's measured gaps (2017), ours average 0.3 eV too wide for 32 semiconductors (at worst 1.0), and too narrow for five wide-gap oxides (0.5), seven wide-gap halides (1.0), and copper(I) oxide and halides (0.9). Quantum ESPRESSO's atomic code gives that change in the potential, and VASP the levels. Our own scripts trim the change, add it to the PAW data, choose the shells and radii, and find the band edges.", "caveats": ["The method is poor for magnets. In our tests the gaps of Fe₂O₃, MnO and NiO lay 0.6, 1.6 and 3.3 eV under the measured ones, Cr₂O₃'s wasn't widened, and CoO's and EuO's stayed closed. Both spins have the same correction here, but Doumont, Tran and Blaha (2019) did little better on the first five with one that depends on the spin. It can also err the other way: ferromagnetic GdN got a least direct gap of 1.9 eV, for a measured optical gap of 0.9 (Trodahl et al., 2007).", "Its base functional and its rule for d shells were kept here partly because the alternatives overshot measured gaps further, and this crystal may have been among those compared."]}, "notes": ["The method is poor for magnets. In our tests the gaps of Fe₂O₃, MnO and NiO lay 0.6, 1.6 and 3.3 eV under the measured ones, Cr₂O₃'s wasn't widened, and CoO's and EuO's stayed closed. Both spins have the same correction here, but Doumont, Tran and Blaha (2019) did little better on the first five with one that depends on the spin. It can also err the other way: ferromagnetic GdN got a least direct gap of 1.9 eV, for a measured optical gap of 0.9 (Trodahl et al., 2007)."], "caution": "Some of these results are doubtful; see the notes after them.", "structure": {"origin_choice": 2, "cell": {"a": 8.449}, "sites": [["Zn", "8a", 0.125, 0.125, 0.125], ["Fe", "16d", 0.5, 0.5, 0.5], ["O", "32e", 0.26, 0.26, 0.26]], "relaxed_in": "r²SCAN+U (U = 2.5 eV on Fe)", "starting_structure": "a measured one from the Crystallography Open Database"}, "values": {"band_gap_in_PBEsol-1/2_in_eV": 0.98, "excess_of_the_least_direct_gap_over_the_band_gap_in_PBEsol-1/2_in_eV": 0}, "notes_on_the_results": {"notes": ["Band gap in PBEsol-1/2, by VASP, on the structure and in the magnetic order that r²SCAN+U gave: 0.98 eV, direct. That is in the zone of the magnetic cell, which is twice as large as the crystal's primitive cell and folds its bands.", "In plain PBEsol, the valence top's projection on the atoms' orbitals is 73% Fe d and 23% O p. Several sets of shells were tried. Of those that ended with their shells at the top, this one gave the widest gap. Half an electron was taken from O 2p.", "The radius was scanned on a coarser k-mesh, where plain PBEsol gives no gap. With O 2p's potential cut off at 1.24, 1.45 and 1.70 Å, the gap is 0.86, 0.97 and 0.93 eV, so 1.50 Å was taken, at the peak of a curve through those.", "With the correction, the projection is 52% Fe d and 45% O p at the valence top, and 94% Fe d at the conduction bottom. Both edges have much Fe d in them. The correction lowers all of a shell's orbitals alike, so the method is unreliable for such a gap.", "Band gap in r²SCAN+U itself, by our DFT code in the ground state: 1.89 eV, indirect.", "Moments within atomic spheres in PBEsol-1/2: Fe 4.03 μB (r²SCAN+U has 4.01), O 0.08 to 0.23 μB (r²SCAN+U has 0.10 to 0.28)."], "on_the_method": {"caveats": ["With the correction, the projection is 52% Fe d and 45% O p at the valence top, and 94% Fe d at the conduction bottom. Both edges have much Fe d in them. The correction lowers all of a shell's orbitals alike, so the method is unreliable for such a gap."]}}, "run_times": {"this_calculation": ["VASP, PBEsol-1/2 ground state and band-edge search, with the coarser runs that choose the correction (28 atoms, 36 k-points, spin-polarised): 92 min on 16 vCPUs (AMD EPYC)."]}}